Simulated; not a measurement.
{"formula": "BaMgZn2", "space_group": "Pnma", "property": "orbital make-up of the electronic states", "method": {"name": "r²SCAN, with Löwdin's projections of the states", "program": "our DFT code", "known_error": "In our tests on 61 crystals, our DFT code and VASP agreed within 0.05 eV on a centre and 1 point on a share nine times in ten, but another choice of orbitals often changes a share by 10 to 60% of itself, and typically moves a centre by 0.1 eV, or by 0.3 for an early metal's d and 0.7 for a metal's p."}, "notes": ["Our DFT code projects the states on free atoms' orbitals, made orthogonal by Löwdin's method, and our own script averages over energy, so counts and shares are approximate.", "A shell's centre is the mean energy of the middle 80% of its filled states, over all its element's atoms, and its marks are the means around their 10% and 90% points. Its count includes its share of the bonds, so a formally empty shell has one too.", "In our tests against measurement (in arXiv:1505.05245 and arXiv:2007.11150), r²SCAN put the d states of Zn and Cd 1.6 to 3.2 eV too high.", "Energies are from the Fermi level, and states are counted down to −17 eV. A shell may have gaps between its marks, so its centre is a mean and needn't be a level. Weight in a distant band can pull a mark far out, and the centre too.", "Densities of states are of both spins, and are converged to about 5%, except beside narrow peaks and in dips. Those at the Fermi level are averaged over about 0.1 eV, so beside a steep edge they take in its tail.", "The empty d shell of Ba is projected on for the shares, and not for the counts.", "The d shell of Ba is wide enough to take in part of the neighbours' states, so its weight at the Fermi level can be too high.", "These states are calculated without spin–orbit coupling, which would split Ba 5p."], "caution": "Some of these results are doubtful; see the notes after them.", "values": {"filled_shells": {"Ba 5p": {"electrons_per_atom": 6.0, "centre_eV": -14.11, "lower_mark_eV": -14.3, "upper_mark_eV": -13.9}, "Zn 3d": {"electrons_per_atom": 10.0, "centre_eV": -7.44, "lower_mark_eV": -7.9, "upper_mark_eV": -7.1}}, "states_at_the_fermi_level_per_eV_per_atom": 0.49, "mean_states_per_eV_per_atom_in_ranges_from_the_fermi_level": {"−1.5 to 0 eV": 0.48, "−0.3 to 0 eV": 0.53, "0 to 0.3 eV": 0.51, "0 to 1.5 eV": 0.63}, "shares_at_the_fermi_level_percent": {"Ba 5d": 46, "Zn 3d": 1, "the rest": 53}, "states_at_the_fermi_level_per_eV_per_atom_of_its_element": {"Ba 5d": 0.9, "Zn 3d": 0.006}}, "structure": {"cell": {"a": 7.6, "b": 7.055, "c": 8.022}, "sites": [["Ba", "4c", 0.0161, 0.25, 0.1514], ["Mg", "4c", 0.3348, 0.25, 0.8079], ["Zn", "8d", 0.1421, 0.0737, 0.5462]], "relaxed_in": "r²SCAN", "starting_structure": "a calculated one from the Alexandria database"}, "ground_state": {"method": "r²SCAN", "program": "our DFT code", "energy_above_hull_meV_per_atom": 31, "magnetic_order": "none"}, "notes_on_the_results": {"notes": ["Within 1.5 eV of the Fermi level the density of states, per eV and atom and averaged over about 0.1 eV, is highest (0.83) at +1.05 eV. Within 1.5 eV of the Fermi level it is lowest (0.35) at the lower end of that range.", "The rest of the states lies in shells that aren't named, such as most elements' outer s, or in no orbital, as between the atoms. At the Fermi level it is so large that the named shells are a poor description. Most metals' empty p shells aren't projected on, so their neighbours' counts and shares take in part of that weight."]}, "run_times": {"this_property": ["Our DFT code, r²SCAN single point with density of states, 2 runs (16 atoms, 5×5×5 k-mesh, 720-point k-mesh for the density of states): 45 to 48 s each on 16 vCPUs (AMD EPYC).", "Of these, the runs added for the analysis of the shells (methods run: r²SCAN) used 12 vCPU-minutes.", "Of these, the runs added for the analysis of the Fermi level (methods run: r²SCAN) used 13 vCPU-minutes.", "A calculation may also rest on runs that weren't added for it."]}}